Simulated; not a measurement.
{"formula": "ZnTeO3", "space_group": "Pbca", "property": "Bader charges", "method": {"name": "r²SCAN, with Bader's analysis of the density", "program": "our DFT code", "known_error": "In our tests on over 100 crystals, our DFT code's and VASP's mean charges of an element differed by 0.01 e in the median, and by about 0.3 e at most, in perchlorates, where our DFT code's match a calculation with all the electrons."}, "notes": ["A Bader charge is not an oxidation state: in a salt it's usually smaller, and in an alloy it also counts how the atoms share the space.", "Our own script averages the atoms' charges, and gives any maximum of the density on a bond between two like atoms of a non-metal or metalloid to those atoms.", "The values leave out spin–orbit coupling.", "The remaining notes are on the crystal's structure and ground state.", "The gap in r²SCAN is typically 20 to 30% too narrow, by our tests."], "caution": "The crystal's structure or ground state is in some doubt; see the notes after the results.", "values": {"mean_charges_e": {"Zn": 1.38, "Te": 2.36, "O": -1.25}, "mean_basin_volumes_Å3": {"Zn": 10.2, "Te": 18.6, "O": 14.4}}, "structure": {"cell": {"a": 6.341, "b": 12.32, "c": 7.375}, "sites": [["Zn", "8c", 0.121, 0.0899, 0.11], ["Te", "8c", 0.0903, 0.1433, 0.5619], ["O", "8c", 0.03, 0.59, 0.1567], ["O", "8c", 0.1561, 0.5649, 0.5362], ["O", "8c", 0.1953, 0.2245, 0.9734]], "relaxed_in": "r²SCAN", "starting_structure": "a measured one from the Crystallography Open Database"}, "ground_state": {"method": "r²SCAN", "program": "our DFT code", "energy_above_hull_meV_per_atom": 0, "magnetic_order": "none"}, "notes_on_the_results": {"notes": ["The remaining notes are on the crystal's structure and ground state.", "Learned potentials relaxed some other structures of this formula and put them higher, and DFT didn't calculate them, so one may still be lower."]}, "run_times": {"this_property": ["Our DFT code, r²SCAN single point with Bader charges (40 atoms, 90 k-points): 33 s on 16 vCPUs (AMD EPYC)."]}}